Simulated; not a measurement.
{"formula": "Zr2Si", "space_group": "I4/mcm", "property": "thermal expansion", "method": {"name": "the quasi-harmonic approximation to first order (Grüneisen's relation), by finite displacements in r²SCAN", "program": "The DFT code for the forces and stresses, with our own scripts for the phonons and their sums", "known_error": "In our test of r²SCAN on 24 metals, mostly elements, the mean coefficient near 300 K was typically 10% from the measured one, and nine in ten were within 27%, while along an axis r²SCAN and PBEsol differed by up to 7 × 10⁻⁶/K in seven metals, and by 17 in a layered one."}, "notes": ["The phonons are frozen waves at 2 special wavevectors, in supercells of up to 12 atoms, with the crystal pulled and pushed by up to 0.8%.", "The modes and the stiffness are kept as at 0 K, so above 300 K a real crystal's coefficient usually rises further than these do.", "The full quasi-harmonic approximation, which lets the crystal soften as it swells and here, as a simplification, takes each frequency as a straight line in the strain, is no surer than the first order.", "In our test, a finer set of wavevectors typically moved the Grüneisen parameter of a group of modes by under 0.1, but by up to 0.4, and its mean frequency by up to 6%.", "The listed modes are at the volume of 0 K, and their Grüneisen parameters are for pressure from all sides. A single mode's is less sure than a group's, above all at a low frequency.", "In a metal the axes are much less sure than their mean.", "Left out are defects, melting and other changes of phase, and any anharmonicity beyond the modes' shift with strain.", "A mean coefficient is over the directions, and at one temperature unless a range is named. The bulk moduli are Reuss's bound. Those at 0 and 300 K are the static lattice's at those temperatures' volumes, so they have only the softening that comes from swelling. The modes are grouped by frequency, and their Grüneisen parameters are weighted by heat capacity. Those, the thermal pressures and any compliances are at the volume of 0 K with zero-point motion, and the mean coefficient is the thermal pressure over three times the modulus there.", "Wavevectors q are in the reciprocal axes of the conventional cell."], "values": {"mean_linear_expansion_at_300_K_1e-6_per_K": 7.1, "expansion_by_axis_at_300_K_1e-6_per_K": {"a": 4.8, "b": 4.8, "c": 11.6}, "thermal_pressure_by_axis_at_300_K_MPa_per_K": {"a": 2.4, "b": 2.4, "c": 3.5}, "compliances_at_0_K_per_TPa": {"S11 + S12": 3.87, "S13": -1.24, "S33": 4.94}, "mean_linear_expansion_by_temperature_1e-6_per_K": {"100 K": 3.8, "200 K": 6.3, "300 K": 7.1, "400 K": 7.4, "500 K": 7.6, "700 K": 7.8, "1000 K": 7.9, "1300 K": 8.0}, "mean_linear_expansion_from_300_to_1000_K_1e-6_per_K": 7.7, "fully_quasi_harmonic_expansion_at_300_K_1e-6_per_K": 7.3, "electrons_part_of_expansion_1e-6_per_K": 0.1, "mean_gruneisen_parameter_at_300_K": 1.4, "mean_frequency_by_third_of_the_modes_cm-1": {"lowest": 138, "middle": 181, "highest": 312}, "gruneisen_parameter_by_third_of_the_modes": {"lowest": 1.2, "middle": 1.5, "highest": 1.6}, "part_of_mean_expansion_by_third_of_the_modes_1e-6_per_K": {"lowest": 2.1, "middle": 2.6, "highest": 2.4}, "thermal_pressure_at_300_K_MPa_per_K": 2.8, "zero_point_swelling_percent_of_volume": 0.37, "volume_at_300_K_Å3_per_atom": 19.55, "density_at_300_K_g_per_cm3": 5.96, "static_bulk_modulus_GPa": 131, "bulk_modulus_at_0_K_GPa": 129, "bulk_modulus_at_300_K_GPa": 128, "heat_capacity_at_constant_pressure_at_300_K_J_per_K_mol_atoms": 23.3, "specific_heat_at_300_K_J_per_g_K": 0.332, "electrons_part_of_heat_capacity_J_per_K_mol_atoms": 0.3, "calculated_wavevectors": [{"at": "q = (1/2, 1/2, 0)", "percent_of_zone": 50.0, "modes_as_cm-1_and_gruneisen_parameter": [[105, 0.7], [123, 1.2], [125, 1.7], [135, 1.3], [160, 1.2], [160, 1.8], [163, 1.9], [170, 1.89], [173, 1.14], [179, 1.1], [196, 1.66], [198, 1.55], [250, 1.44], [299, 2.29], [307, 1.53], [321, 1.36], [327, 1.7], [332, 1.47]]}, {"at": "q = (1/2, 0, 1/2)", "percent_of_zone": 50.0, "modes_as_cm-1_and_gruneisen_parameter": [[123, 1.1], [123, 1.1], [139, 0.9], [139, 0.9], [163, 1.1], [163, 1.1], [174, 1.34], [174, 1.34], [185, 1.56], [185, 1.56], [190, 1.45], [190, 1.45], [297, 1.64], [297, 1.64], [329, 1.49], [329, 1.49], [331, 1.5], [331, 1.5]]}]}, "measured": ["Measured: density 5.96 g/cm³ (C16, calculated from X-ray cell).", "Measured: density 6.04 g/cm³ (Al2Cu type).", "Measured: volume 19.39 Å³/atom (diffraction).", "Measured: volume 19.29 Å³/atom (diffraction)."], "structure": {"cell": {"a": 6.628, "c": 5.298}, "sites": [["Zr", "8h", 0.1575, 0.6575, 0], ["Si", "4a", 0, 0, 0.25]], "relaxed_in": "r²SCAN", "starting_structure": "a measured one from the Crystallography Open Database"}, "ground_state": {"method": "r²SCAN", "program": "dft", "energy_above_hull_meV_per_atom": 0, "magnetic_order": "none"}, "notes_on_the_results": {"notes": ["The wavevectors were chosen by the learned potentials PET-OMAD and PET-MAD, which give 9.3 and 7.6 × 10⁻⁶/K for the mean coefficient at 300 K, on structures that the potentials relaxed and DFT didn't. In our tests such a set typically missed a denser one's mean coefficient by 1%, and one time in ten by 4%, and an axis by three times as much.", "No mode at these wavevectors has a negative Grüneisen parameter.", "In DFT the crystal has no imaginary mode at the wavevectors that were calculated for these numbers, near the volume that zero-point motion gives it. The electrons are smeared by 0.25 eV, which can hide an instability that comes from states near the Fermi level. The crystal is stable throughout the zone in the learned potentials PET-OMAD, PET-MAD and PET-OMat, on structures that the potentials relaxed and DFT didn't.", "A separate calculation of its harmonic spectrum, by frozen waves, found no imaginary mode at its own wavevectors."]}, "run_times": {"this_property": ["The learned potential PET-OMAD, relaxation, and quasi-harmonic phonons in supercells (6-atom unit cell): 57 s on 4 vCPUs (AMD EPYC).", "The learned potential PET-MAD, relaxation, and quasi-harmonic phonons in supercells (6-atom unit cell): 91 s on 4 vCPUs (AMD EPYC).", "The learned potential PET-OMat, relaxation, and quasi-harmonic phonons in supercells (6-atom unit cell): 55 s on 4 vCPUs (AMD EPYC).", "r²SCAN single point, 12 runs (6 atoms, 768 k-points): 7 to 21 s each on 4 vCPUs, summing to 2.4 min.", "r²SCAN single point, 32 runs (12 atoms, 120 k-points): 10 to 20 s each on 16 vCPUs (AMD EPYC), summing to 7.0 min.", "Together these used 2.2 vCPU-hours."]}}